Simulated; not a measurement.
{"formula": "Ti2Nb3Ge3", "space_group": "Cmcm", "property": "electric field gradients and quadrupole couplings", "method": {"name": "r²SCAN", "program": "dft", "known_error": "In our tests on 74 crystals, 83 quadrupole couplings of various elements lay typically 10% from the measured ones, and within 25% four times in five, though small ones can be far off."}, "notes": ["The gradients are for atoms at rest. Vzz is the tensor's principal value of largest size. A coupling is the size of eQVzz/h, for the isotope's tabulated quadrupole moment Q (Stone, IAEA, INDC(NDS)-0833, 2021). A site's number counts its element's sites in the structure's order."], "caution": "Some of these results are doubtful; see the notes after them.", "values": {"sites": {"Ti": {"Vzz_1e21_V_per_m2": -2.65, "asymmetry": 0.67, "isotope": "49Ti", "quadrupole_coupling_size_MHz": 15.8, "highest_NQR_line_MHz": 3.23}, "Nb1": {"Vzz_1e21_V_per_m2": -3.94, "asymmetry": 0.78, "Vzz_axis": "along a (towards a neighbouring Ge)", "isotope": "93Nb", "quadrupole_coupling_size_MHz": 30.5, "highest_NQR_line_MHz": 4.83}, "Nb2": {"Vzz_1e21_V_per_m2": -3.73, "asymmetry": 0.03, "Vzz_axis": "at 40° to its shortest bond (to Ge)", "isotope": "93Nb", "quadrupole_coupling_size_MHz": 28.9, "highest_NQR_line_MHz": 4.81}, "Ge1": {"Vzz_1e21_V_per_m2": -12.2, "asymmetry": 0.79, "isotope": "73Ge", "quadrupole_coupling_size_MHz": 57.7, "highest_NQR_line_MHz": 9.11}, "Ge2": {"Vzz_1e21_V_per_m2": 8.59, "asymmetry": 0.72, "isotope": "73Ge", "quadrupole_coupling_size_MHz": 40.7, "highest_NQR_line_MHz": 6.49}}}, "structure": {"cell": {"a": 13.503, "b": 7.453, "c": 5.18}, "sites": [["Ti", "8e", 0.1656, 0, 0], ["Nb", "4c", 0, 0.2989, 0.25], ["Nb", "8g", 0.1243, 0.6267, 0.25], ["Ge", "4c", 0, 0.9048, 0.25], ["Ge", "8g", 0.1994, 0.3019, 0.25]], "relaxed_in": "r²SCAN", "starting_structure": "a calculated one from the Alexandria database"}, "ground_state": {"method": "r²SCAN", "program": "dft", "energy_above_hull_meV_per_atom": 49, "magnetic_order": "none"}, "notes_on_the_results": {"notes": ["By Löwdin's projections, Nb1's d orbitals hold 4.27 electrons, and dxy + dx²−y² − (dxz + dyz)/2 − dz² is −0.08, with z along the axis of Vzz; Nb2's d orbitals hold 4.34 electrons, and dxy + dx²−y² − (dxz + dyz)/2 − dz² is −0.14, with z along the axis of Vzz. These counts move charge from anions to cations, so they compare only between sites with like neighbours, and to about 0.03 electron. A positive imbalance makes Vzz more positive, but uneven p orbitals, which aren't counted, often outweigh it.", "At Ti, Ge1 and Ge2, a coarser mesh of k-points may change the gradient by up to a quarter, or by 0.04 × 10²¹ V/m² where it is small.", "The remaining notes are on the crystal's structure and ground state.", "The crystal's relaxation began in space group P6_3/mcm with 16 atoms in the primitive cell, and didn't keep that symmetry.", "Another structure of this formula, one from our own calculations in space group Fmm2, lies 40 meV per atom below the crystal."]}, "run_times": {"this_property": ["r²SCAN single point with electric field gradients, 2 runs (32 atoms): 27 s (192 k-points) and 34 s (96 k-points) on 16 vCPUs.", "r²SCAN single point (32 atoms, 240 k-points): 83 s on 16 vCPUs (AMD EPYC).", "Together these used 38 vCPU-minutes."]}}